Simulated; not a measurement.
{"formula": "Al4Sb3As", "space_group": "P-43m", "property": "a dopant's or impurity's charge states, levels and formation energy", "of": {"defect": "P on Sb's site"}, "series": ["Guests on Sb's site in Al4Sb3As (P-43m)", "P on Sb's site in different crystals"], "results": {"r²SCAN+rVV10": {"method": {"name": "r²SCAN+rVV10 supercell at one k-point, searched from several starting structures in PBEsol, corrected for its size, and set against HSE06's band edges, with the energies of the states that are stable or nearly so from a larger supercell of 96 atoms at four k-points", "program": "VASP 6.6.1 for the supercells and the alignment of the band edges, and our DFT code for the host's permittivities, gap in HSE06 and competing phases, with our own scripts for the search, the relaxations and the size correction", "known_error": "As it's run here, against 16 measured levels of s and p elements on a site (12 in Si or Ge), this method was 0.09 eV off on average, or 7% of the gap (34% at worst), where guessing mid-gap is 31% off. That passed our mark. It gave no value for 2 more. The tests of the method as it's run here weren't blind: the calculation, and our rules for which values count, were refined after results on those cases had been seen, though nothing was fitted to them. Formation energies were checked only for 8 interstitial 3d metals in Si, and were 0.43 eV (16%) from measured ones on average, and mostly too low.", "formation_energies": "They are VASP's, all raised by 0.04 eV, which is our DFT code's difference from it on single points at a charge of 0, each with its own elements. That is because VASP's PAW files here are lighter."}, "values": {"host_band_gap_in_HSE06_eV": 1.42, "stable_charges": [0], "transition_levels": [], "formation_energy_with_fermi_level_at_valence_band_top_eV": {"0": 0.27}, "formation_energy_with_fermi_level_in_mid_gap_eV": 0.27, "growth_for_these_energies": {"favours_the_defect": "most", "chemical_potentials_from_elements_at_0_K_eV": {"P": -0.98, "Sb": 0.0}, "in_equilibrium_with": ["the phases into which the crystal would decompose, in its place", "solid AlSb from the Materials Project", "solid AlP from the Materials Project"]}}, "bader_charges": {"method": "Bader's partition of r²SCAN+rVV10's density in our DFT code, on VASP's structures and spins, in units of e. They are usually much smaller than formal charges.", "by_the_cell's_charge": {"0": {"guest": -2.17, "atom_that_it_replaces": -1.87, "nearest_neighbours": [{"element": "Al", "count": 4, "mean_charge": 1.97, "in_the_perfect_crystal": 1.91}]}}}, "second_code": {"method": "Our DFT code repeated the stable states in r²SCAN+rVV10 as single points on VASP's structures and spins, with its own PAW files and its own energies of the elements. It then searched each for a lower electronic state, with the spin free and the atoms held. The structures, the band edges, any change in a larger supercell and any hydrogen-like estimate are taken from the first calculation, so those aren't checked.", "formation_energy_from_the_elements_in_mid_gap": {"VASP_eV": -0.75, "dft_eV": -0.71, "difference_as_percent": 5.2}, "search_by_charge": {"0": "It found no state more than 0.05 eV lower."}}}, "HSE06": {"method": {"name": "HSE06 supercell at one k-point, with the atoms relaxed from where r²SCAN+rVV10 left them after a search in PBEsol, and corrected for its size, with r²SCAN+rVV10's changes of energy in a larger supercell of 96 atoms at four k-points", "program": "Our DFT code, after the semilocal runs in VASP 6.6.1, with our own scripts for the search, the relaxations and the size correction", "known_error": "As it's run here, against 18 measured levels of s and p elements on a site (13 in Si or Ge), this method was 0.08 eV off on average, or 9% of the gap (36% at worst), and mostly too high, where guessing mid-gap is 32% off. That passed our mark. The tests of the method as it's run here weren't blind: the calculation, and our rules for which values count, were refined after results on those cases had been seen, though nothing was fitted to them."}, "values": {"host_band_gap_eV": 1.42, "stable_charges": [0], "transition_levels": []}}, "DD-RSH-CAM": {"method": {"name": "DD-RSH-CAM supercell at one k-point, with the atoms relaxed from where r²SCAN+rVV10 left them after a search in PBEsol, and corrected for its size, with r²SCAN+rVV10's changes of energy in a larger supercell of 96 atoms at four k-points", "program": "Our DFT code, after the semilocal runs in VASP 6.6.1, with our own scripts for the search, the relaxations and the size correction", "known_error": "As it's run here, against 16 measured levels of s and p elements on a site (13 in Si or Ge), this method was 0.10 eV off on average, or 10% of the gap (42% at worst), and mostly too high, where guessing mid-gap is 31% off. That passed our mark. It gave no value for 2 more. The tests of the method as it's run here weren't blind: the calculation, and our rules for which values count, were refined after results on those cases had been seen, though nothing was fitted to them."}, "values": {"host_band_gap_eV": 1.47, "stable_charges": [0], "transition_levels": []}}}, "agreement": "The functionals r²SCAN+rVV10, HSE06 and DD-RSH-CAM agree that this defect stays neutral, with no donor or acceptor level. These results aren't independent: the hybrids start from r²SCAN+rVV10's structures and spins, or from each other's, and try no other charge, and r²SCAN+rVV10 takes HSE06's band edges.", "formation_energy_from_the_elements_in_mid_gap": {"about": "The guest comes from its element at 0 K, and any atom that it replaces returns to its own, so no compound limits their chemical potentials. The Fermi level is in the middle of HSE06's gap, and each method has its own lowest charge there. The elements have r²SCAN's structures and magnetic orders in each method, but for weak moments and moves worth under 0.05 eV, and any change that r²SCAN found in a larger supercell is added in each. Unless it's noted otherwise, the r²SCAN and rev-vdW-DF2 values are VASP's, shifted by our DFT code's difference from it on single points in r²SCAN. The HSE06 value comes from the same code and supercells as its levels, with no dispersion forces. The rev-vdW-DF2 value comes from single points in VASP on r²SCAN's structures and spins, at each charge within 0.5 eV of the lowest in r²SCAN. HSE06's and rev-vdW-DF2's formation energies haven't been checked against measurements.", "r²SCAN+rVV10": {"program": "VASP, shifted towards our DFT code", "charge": 0, "energy_eV": -0.71}, "HSE06": {"program": "our DFT code", "charge": 0, "energy_eV": -0.66, "by_charge_with_fermi_level_at_valence_band_top_eV": {"0": -0.66}}, "rev-vdW-DF2": {"program": "VASP, shifted towards our DFT code", "charge": 0, "energy_eV": -0.86}, "agreement": {"on_the_sign": "they agree", "spread_eV": 0.2, "spread_as_percent_of_the_mean_size": 27}}, "explaining_quantities": {"about": "These are for the first supercell, and the charges that came out stable, except those whose energy is only an estimate. Each functional relaxes from the last one's structure, and stops once it's predicted to gain under 8 meV more (16 in r²SCAN, after its first step), so distances may be a few hundredths of an Å off its own minimum, or still the last one's. One k-point can split bonds that should be equal, by as much as 6% for a soft centre in a narrow gap, and so a splitting of that size doesn't show a real distortion. A guest's move off its site may be false too. Orbitals are Kohn–Sham ones at the supercell's one k-point, which misses the band edges, and count from that functional's own valence-band top with no correction for the cell's charge, so they aren't transition levels. The nearest atoms needn't all be bonded.", "host_band_edges_on_r²SCAN+rVV10's_structure_with_the_mean_potentials_aligned": {"r²SCAN+rVV10": {"valence_band_top_eV": 0.0, "conduction_band_bottom_eV": 1.13}, "HSE06": {"valence_band_top_eV": -0.26, "conduction_band_bottom_eV": 1.17}}, "host_static_permittivity_in_r²SCAN_principal_values": [11.3, 11.3, 11.3], "r²SCAN+rVV10": {"moments_and_shares": "within VASP's atomic spheres", "nearest_atoms_of_the_replaced_atom_Å": {"Al": [2.65, 2.65, 2.65, 2.65]}, "by_charge": {"0": {"no_atom_moved_in_this_functional": true, "nearest_atoms_Å": {"Al": [2.42, 2.43, 2.43, 2.43]}, "guest_off_its_site_Å": 0.0, "largest_move_of_a_host_atom_Å": 0.23, "the_cell's_moment_μB": 0, "highest_filled_orbital": {"eV": -0.49, "percent_on_the_guest": 1}, "lowest_empty_orbital": {"eV": 1.61, "percent_on_the_guest": 2}}}}, "HSE06": {"moments_and_shares": "Hirshfeld's and Voronoi's, in our DFT code", "nearest_atoms_of_the_replaced_atom_Å": {"Al": [2.65, 2.65, 2.65, 2.65]}, "by_charge": {"0": {"no_atom_moved_in_this_functional": true, "nearest_atoms_Å": {"Al": [2.42, 2.42, 2.42, 2.43]}, "guest_off_its_site_Å": 0.0, "largest_move_of_a_host_atom_Å": 0.23, "the_cell's_moment_μB": 0, "highest_filled_orbital": {"eV": -0.53, "percent_on_the_guest": 1}, "lowest_empty_orbital": {"eV": 1.95, "percent_on_the_guest": 3}}}}, "DD-RSH-CAM": {"moments_and_shares": "Hirshfeld's and Voronoi's, in our DFT code", "nearest_atoms_of_the_replaced_atom_Å": {"Al": [2.65, 2.65, 2.65, 2.65]}, "by_charge": {"0": {"no_atom_moved_in_this_functional": true, "nearest_atoms_Å": {"Al": [2.42, 2.42, 2.42, 2.43]}, "guest_off_its_site_Å": 0.0, "largest_move_of_a_host_atom_Å": 0.23, "the_cell's_moment_μB": 0, "highest_filled_orbital": {"eV": -0.52, "percent_on_the_guest": 1}, "lowest_empty_orbital": {"eV": 2.0, "percent_on_the_guest": 3}}}}}, "structure": {"host": {"relaxed_in": "r²SCAN+rVV10", "relaxed_by": "our DFT code", "cell": {"a": 6.035}, "sites": [["Al", "4e", 0.2401, 0.2401, 0.2401], ["Sb", "3c", 0, 0.5, 0.5], ["As", "1a", 0, 0, 0]], "starting_structure": "an ordered model of a disordered alloy, made by putting other elements into a structure from the Materials Project or the Crystallography Open Database and relaxing it with the learned potential PET-OMat"}, "defect_in_r²SCAN+rVV10": {"supercell_vectors_Å": [[-6.035, -6.035, 6.035], [-6.035, 6.035, 6.035], [-6.035, 0.0, -12.07]], "the_16_nearest_atoms_from_the_guest_by_charge_Å": {"0": [["Al", -1.33, 1.43, -1.43], ["Al", -1.34, -1.43, 1.43], ["Al", 1.33, 1.43, 1.43], ["Al", 1.34, -1.43, -1.44], ["As", 0.0, -2.95, 2.95], ["As", 0.0, -2.96, -2.96], ["As", 0.0, 2.96, -2.96], ["As", 0.0, 2.96, 2.96], ["Sb", 2.98, 0.0, 2.97], ["Sb", 2.98, 2.97, 0.0], ["Sb", -2.98, 0.0, -2.97], ["Sb", -2.98, 2.97, 0.0], ["Sb", -2.98, -2.98, 0.0], ["Sb", 2.98, -2.98, -0.01], ["Sb", -2.99, -0.01, 2.99], ["Sb", 2.98, -0.01, -2.99]]}}}, "notes": {"on all the methods": ["Charges from +2 to −2 were calculated, in a supercell of 48 atoms whose images lie 10.5 Å apart. There, at one mean-value k-point, away from Γ, VASP relaxed 22 defect structures with PBEsol, and then, with r²SCAN+rVV10, the best at each charge that the defect held. A relaxation stops, often at its first step in the second functional, once it is predicted to gain under 4 meV more in the first or 8 meV in the second (16 after its first step), and that gain is counted. One that runs out of steps may have up to 50 meV left. The size correction (after Kumagai and Oba) uses a static permittivity of 11.3. Of the structures in PBEsol, 4 began from random distortions, at a charge of 0. Where PBEsol left other forms near the best there, the lowest few were relaxed in r²SCAN+rVV10 too. That stage found no clearly lower state that is counted.", "An electron that might trap itself beside it wasn't sought.", "Only the nearest neighbours are listed, so longer bonds may be left out.", "Every value leaves out spin–orbit coupling, which in r²SCAN+rVV10 narrows the host's gap by 0.18 eV (16%).", "The host was relaxed with its symmetry kept. On a coarser k-mesh that both codes took, VASP's gap with the supercell's PAW files differs from our DFT code's in HSE06 by +0.018 eV (+1.3%), and in DD-RSH-CAM by +0.088 eV (+6.0%). The conduction-band bottom is set by our DFT code's gap, so depths below it from VASP's cells would change by as much against VASP's own.", "DD-RSH-CAM's share of exact exchange comes from the electronic permittivity in r²SCAN, and wasn't made self-consistent. Fitted to the screening in the random-phase approximation on r²SCAN's bands, its inverse range is 1.16 Å⁻¹.", "The search can still miss a lower structure. In 91 settled defects of a random sample, twelve further random starting structures at each charge that they held lowered the least energy at some Fermi level by over 0.1 eV in 11, in r²SCAN's first supercell. The median of those falls was 0.4 eV (17% of the gap), and the largest 1.9 eV. Counting unstable charges too, 27 of 424 states fell by over 0.1 eV. This record's values include no such further random structures.", "To scale any error here, 0.1 eV is 7% of this crystal's gap in HSE06. The tests and other runs of ours that the methods' notes cite mostly used earlier builds of the programs."], "on r²SCAN+rVV10": ["Aligned by the mean electrostatic potential, HSE06's valence-band top lies 0.26 eV below r²SCAN+rVV10's, and its conduction-band bottom 0.04 eV above r²SCAN+rVV10's, whose gap is 1.13 eV with the supercell's settings. Unless it is said below, a deep level stays put while those edges move, so its depth changes by that edge's shift.", "With r²SCAN+rVV10, VASP also relaxed the states that are stable or nearly so in a larger supercell, of 96 atoms whose images lie 14.8 Å apart, and corrected them likewise. That changed their energies by 0.00 eV at 0. In that cell they and the perfect crystal were last relaxed with four k-points in place of one, which by itself changed their energies by up to 0.01 eV. The results include those changes, while the structures are the first cell's. Any other charge takes the change of the nearest one that was repeated. Counting from the valence-band top, the first cell alone gave no level in the gap.", "The defect is neutral at every Fermi level, with no level in the gap.", "At a charge of 0, it has 4 Al at 2.43 Å, where Sb had 4 Al at 2.65 Å.", "These energies put the crystal 26 meV per atom above its competing phases of other formulas, which is within the functional's error, so it is taken as level with them, which narrows the chemical potentials' range or fixes them.", "With the Fermi level at the valence-band top, the formation energy is 2.69 eV at a charge of +2. By these runs that charge is never stable, and in a larger cell the defect may not keep it.", "The chemical potentials rest on energies at 0 K in r²SCAN+rVV10, by our DFT code, of the elements, the host and any competing phases, each relaxed within its symmetry and searched for lower magnetic states in small cells. Those phases were picked from lists of known and predicted crystals by earlier calculations and learned potentials' estimates, so one may have been missed. Unmeasured cells that seem to be only the host with a little of the guest weren't counted.", "The formation energy depends only on the difference between the two chemical potentials, and other pairs may give the same."], "on HSE06": ["Our DFT code then relaxed the perfect cell and two of the defect's structures in HSE06, on the same lattice but without dispersion forces. The perfect cell's atoms moved by up to 0.01 Å, which gained 0.00 eV, and the defect's structures were given the same moves beforehand. The valence-band top and the gap of 1.42 eV are HSE06's by our DFT code for the crystal's own cell, whose atoms were relaxed likewise, but on a k-mesh and with its symmetry kept. That hardly changed the gap.", "At each structure's end our DFT code searched for a lower electronic state, with the net spin free. The atoms were held in that search, so it can miss a state that is lower only once they have moved. For the states that count it found none more than 0.03 eV lower.", "With r²SCAN+rVV10, VASP also relaxed the states that are stable or nearly so in a larger supercell, of 96 atoms whose images lie 14.8 Å apart, and corrected them likewise. That changed their energies by 0.00 eV at 0. In that cell they and the perfect crystal were last relaxed with four k-points in place of one, which by itself changed their energies by up to 0.01 eV. HSE06 wasn't run in that cell, and its energies at those charges are given the same changes. Any other charge takes the change of the nearest one that was repeated.", "The defect is neutral at every Fermi level, with no level found in the gap. No positive state was found to be stable in the gap. No negative state was found to be stable in the gap.", "Counting from the valence-band top, the study from r²SCAN+rVV10's energies, in the same gap, has no level in the gap.", "At a charge of 0, it has 4 Al at 2.42 Å, where Sb had 4 Al at 2.65 Å.", "The defect's own relaxation in HSE06 gained 0.02 eV at +2 and 0.00 eV at 0."], "on DD-RSH-CAM": ["Our DFT code then relaxed the perfect cell and two of the defect's structures in DD-RSH-CAM, on the same lattice but without dispersion forces. The perfect cell's atoms hardly moved. The valence-band top and the gap of 1.47 eV are DD-RSH-CAM's by our DFT code for the crystal's own cell, whose atoms were relaxed likewise, but on a k-mesh and with its symmetry kept. That hardly changed the gap. DD-RSH-CAM's share of exact exchange falls from 100% at short range to 10% at long range, which is the inverse of the crystal's electronic permittivity, and is half way between at 0.4 Å.", "At each structure's end our DFT code searched for a lower electronic state, with the net spin free. The atoms were held in that search, so it can miss a state that is lower only once they have moved. For the states that count it found none more than 0.03 eV lower.", "With r²SCAN+rVV10, VASP also relaxed the states that are stable or nearly so in a larger supercell, of 96 atoms whose images lie 14.8 Å apart, and corrected them likewise. That changed their energies by 0.00 eV at 0. In that cell they and the perfect crystal were last relaxed with four k-points in place of one, which by itself changed their energies by up to 0.01 eV. DD-RSH-CAM wasn't run in that cell, and its energies at those charges are given the same changes. Any other charge takes the change of the nearest one that was repeated.", "The defect is neutral at every Fermi level, with no level found in the gap. No positive state was found to be stable in the gap. No negative state was found to be stable in the gap.", "Counting from the valence-band top, the study from r²SCAN+rVV10's energies, in HSE06's gap of 1.4 eV, has no level in the gap.", "At a charge of 0, it has 4 Al at 2.42 Å, where Sb had 4 Al at 2.65 Å.", "The defect's own relaxation in DD-RSH-CAM gained 0.00 eV at +2 and 0.00 eV at 0."]}, "run_times": ["HSE06 single point, with a search for lower states, in our DFT code (48 atoms): 87 s on 8 vCPUs (AMD EPYC).", "HSE06 relaxation, with a search for lower states, in our DFT code (48 atoms): 15 s on one H200.", "HSE06 band edges of the host in our DFT code (8 atoms): 7 s on 16 vCPUs (AMD EPYC).", "HSE06 relaxation of the host's own cell in our DFT code (8 atoms): 12 s on 8 vCPUs (Intel Xeon).", "HSE06 band edges of the host in our DFT code (8 atoms): 7 s on 8 vCPUs (AMD EPYC).", "HSE06 relaxation, with a search for lower states, in our DFT code, 2 runs (48 atoms): 141 to 154 s each on 8 vCPUs (Intel Xeon).", "DD-RSH-CAM single point, with a search for lower states, in our DFT code (48 atoms): 124 s on 8 vCPUs (AMD EPYC).", "DD-RSH-CAM relaxation, with a search for lower states, in our DFT code, 3 runs (48 atoms): 78 to 255 s each on 8 vCPUs (AMD EPYC, Intel Xeon).", "DD-RSH-CAM band edges of the host in our DFT code (8 atoms): 8 s on 16 vCPUs (AMD EPYC).", "DD-RSH-CAM relaxation of the host's own cell in our DFT code (8 atoms): 22 s on 8 vCPUs (Intel Xeon).", "DD-RSH-CAM band edges of the host in our DFT code (8 atoms): 44 s on 8 vCPUs (Intel Xeon).", "HSE06 single point of a reference in our DFT code, 2 runs (2 to 4 atoms): 9 to 18 s each on 8 vCPUs (AMD EPYC).", "r²SCAN+rVV10 single point, with a search for lower states, in our DFT code, 2 runs (48 atoms): 74 to 94 s each on 8 vCPUs (Intel Xeon).", "r²SCAN+rVV10 single point of a reference in our DFT code, 2 runs (2 to 4 atoms): 6 to 18 s each on 8 vCPUs (Intel Xeon)."]}